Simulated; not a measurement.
{"reaction": "LaCp2(iPr) → LaCp2 + iPr", "what": "Loss of iPr from bis(cyclopentadienyl)(isopropyl)lanthanum as a radical, in the gas", "ligands": {"Cp": "cyclopentadienyl", "iPr": "isopropyl"}, "about": "Each species is calculated as one uncharged molecule in vacuum, in its lowest form found, whatever its form in a real solid, liquid or vapour. Molecules are chosen to fill series, and some have never been made.", "series": ["Loss of iPr from MCp2(iPr) as a radical, in the gas", "Loss of X from LaCp2X as a radical, in the gas", "Loss of iPr from La(iPr)Z2 as a radical, in the gas"], "method": {"program": "The DFT code, in Gaussian basis sets, with all electrons and scalar relativity (X2C).", "structures": "Shapes, conformers and spins were searched with the learned potential OrbMol-v2. The lowest few of each spin were then relaxed in PBE0-D3(BJ), which also gave the harmonic vibrations. That used x2c-TZVPPall on C and H, and the energies' basis on other atoms.", "energies": "Single points on those structures, each with a search for lower electronic states, in x2c-TZVPPall (quadruple zeta from K on) with added diffuse functions, and with no counterpoise correction. Open shells are unrestricted, and so is a singlet where that lowers it. Each species has the spin that is lowest in ωB97M-V, which is the main method. ωB97M(2) is a double hybrid. Its second-order term can fail badly for a partly filled d shell, above all in the first row.", "CCSD(T)": "On restricted Hartree–Fock orbitals, in x2c-TZVPPall, plus MP2's change on going to x2c-QZVPPall with added diffuse functions. Hf to Hg instead have cc-pwCVTZ-PP and cc-pwCVQZ-PP, with core potentials. The valence is correlated, with any shells just under it, and the rest is frozen. It isn't extrapolated to a complete basis.", "thermal_terms": "An ideal gas at 1 bar, of rigid rotors with PBE0-D3(BJ)'s unscaled harmonic vibrations. The entropy of modes under about 100 cm⁻¹ is damped by Grimme's formula. Only one conformer counts, so entropies and free energies of floppy molecules are rough. All the methods share these terms, and the spin–orbit shift.", "charges_and_bond_orders": "Intrinsic charges and spin populations come from the DFT code's own form of intrinsic atomic orbitals, and bond orders are Wiberg–Mayer indices in similar orbitals.", "spin_orbit_coupling": "Its shift is that of self-consistent two-component PBE0, in a triple-zeta basis with spin–orbit core potentials on heavy atoms. A light degenerate radical has its first-order lowering instead, and a free F, Cl or Br atom has its hydride's shift plus that lowering (an atom's from the DFT code's built-in PBE atom)."}, "check_against_measurements": "This reaction counts as unchecked, as the check had too few cases like it. On 30 measured transition metals' bond enthalpies (nearly all to F, Cl or methyl, and none of them to Zr or Hf), ωB97M-V is off by a mean of 18 kJ/mol (4.8%), and passes the marks that were set beforehand.", "check_of_the_search": "Of 139 random reactions that were searched again, with 2.5 times the effort and other random starts, 0 of 263 species and 2 of 32 saddles came out over 4 kJ/mol lower. The largest fall in a barrier was 41 kJ/mol (13%). The reaction enthalpies moved by a mean of 0.1 kJ/mol (0.04%). That leaves out 1 whose repeat hadn't ended.", "doubts": ["Some of these results are doubtful; see the notes after them."], "products_less_reactants": {"enthalpy_at_298_K_kJ_per_mol": {"ωB97M-V": 248.9, "PBE0-D3(BJ)": 222.9, "r²SCAN-D4": 214.6, "ωB97M(2)": 240.6, "CCSD(T)": 248.3}, "its_parts_kJ_per_mol": {"ωB97M-V electronic energy": 256.0, "spin–orbit shift": -0.1, "PBE0-D3(BJ) zero-point energy": -9.7, "heating to 298 K": 2.7}, "ωB97M-V_Gibbs_energy_at_1_bar_kJ_per_mol": {"298 K": 184, "500 K": 140, "700 K": 96}, "D3(BJ)_dispersion's_part_of_PBE0's_value_kJ_per_mol": 23.7}, "the_broken_bond_in_PBE0-D3(BJ)": {"ligand": "iPr", "distances_Å": {"La–C": 2.474}, "bond_order": 0.75, "relaxed_force_constant_N_per_m": 127, "ligand's_intrinsic_charge_e": -0.3, "ligand's_Bader_charge_e": -0.56, "electronic_energy_to_part_the_unrelaxed_fragments_kJ_per_mol": 267, "their_relaxation_afterwards_kJ_per_mol": {"the rest": -5, "the ligand": -33}}, "ceilings_on_the_rate": {"method": "A rough ceiling, as no path was searched: the equilibrium constant, times the rate at which the two products would rejoin if every collision of hard spheres 5 Å across did so, and at most kT/h. A barrier to rejoining, a change of spin or the need to line up makes the real rate lower, perhaps by powers of ten. It's the forward rate alone, in the high-pressure limit, so a small molecule at a reactor's pressure can be far slower, and a surface far faster. The rates aren't checked against measurements, and an error of 10 kJ/mol changes one 8-fold at 300 °C. The methods share their entropies, whose error can be tenfold too, and isn't in the spread.", "200 °C": {"log10_of_the_rate_per_s": {"ωB97M-V": -6.3, "PBE0-D3(BJ)": -3.4, "r²SCAN-D4": -2.5, "ωB97M(2)": -5.4, "CCSD(T)": -6.2}, "spread_across_methods_in_powers_of_ten": 3.8, "in_ωB97M-V": {"set_by": "the products' parting", "ΔH_kJ_per_mol": 247, "log10_of_the_prefactor_of_exp(−ΔH/RT)_per_s": 21.0}}, "300 °C": {"log10_of_the_rate_per_s": {"ωB97M-V": -1.5, "PBE0-D3(BJ)": 0.8, "r²SCAN-D4": 1.6, "ωB97M(2)": -0.8, "CCSD(T)": -1.5}, "spread_across_methods_in_powers_of_ten": 3.1, "in_ωB97M-V": {"set_by": "the products' parting", "ΔH_kJ_per_mol": 246, "log10_of_the_prefactor_of_exp(−ΔH/RT)_per_s": 20.9}}, "400 °C": {"log10_of_the_rate_per_s": {"ωB97M-V": 1.8, "PBE0-D3(BJ)": 3.8, "r²SCAN-D4": 4.5, "ωB97M(2)": 2.4, "CCSD(T)": 1.9}, "spread_across_methods_in_powers_of_ten": 2.7, "in_ωB97M-V": {"set_by": "the products' parting", "ΔH_kJ_per_mol": 245, "log10_of_the_prefactor_of_exp(−ΔH/RT)_per_s": 20.8}}}, "species": [{"species": "LaCp2(iPr)", "name": "bis(cyclopentadienyl)(isopropyl)lanthanum", "formula": "C13H17La", "spin": "singlet", "starts_relaxed": {"by the learned potential": 32, "by DFT, until clearly higher": 2}, "in_PBE0-D3(BJ)": {"bonds_to_the_centre": [{"ligand": "Cp", "count": 1, "binds": "by 5 of its 5 possible donor atoms", "distances_Å": {"La–C": [2.779, 2.793, 2.815, 2.827, 2.843]}, "sum_of_those_bonds'_orders": 1.08, "ligand's_intrinsic_charge_e": -0.38}, {"ligand": "Cp", "count": 1, "binds": "by 5 of its 5 possible donor atoms", "distances_Å": {"La–C": [2.776, 2.789, 2.81, 2.817, 2.831]}, "sum_of_those_bonds'_orders": 1.1, "ligand's_intrinsic_charge_e": -0.37}, {"ligand": "iPr", "count": 1, "distances_Å": {"La–C": 2.474}, "bond_order": 0.75, "relaxed_force_constant_N_per_m": 127, "ligand's_intrinsic_charge_e": -0.3}], "angles_degrees": {"C–La–Cp": [107, 109], "Cp–La–Cp": [123]}, "centre's_charge_e": {"intrinsic": 1.05, "Bader": 1.81}, "dipole_moment_D": 2.65, "highest_filled_level_eV": -5.3, "orbital_gap_eV": 4.07, "zero_point_energy_kJ_per_mol": 677.3, "entropy_at_298_K_J_per_mol_K": 511, "strongest_harmonic_infrared_bands_[cm⁻¹,km/mol]": [[781, 309], [790, 81], [1040, 63], [2828, 92], [2983, 236]], "atoms_Å": "La 0.000 0.000 0.000; C -1.692 -1.238 1.824; C -0.728 -2.221 1.528; C 0.491 -1.819 2.108; C 0.277 -0.591 2.767; C -1.072 -0.231 2.592; H -2.733 -1.264 1.534; H -0.897 -3.130 0.971; H 1.419 -2.374 2.084; H 1.015 -0.037 3.327; H -1.553 0.651 2.987; C -2.205 -0.543 -1.597; C -1.644 0.602 -2.198; C -0.424 0.224 -2.790; C -0.234 -1.154 -2.559; C -1.338 -1.629 -1.826; H -3.150 -0.585 -1.075; H -2.081 1.589 -2.208; H 0.238 0.871 -3.347; H 0.596 -1.750 -2.913; H -1.499 -2.648 -1.506; C 0.502 2.832 -0.870; C -0.224 2.432 0.390; C 0.722 2.501 1.564; H 1.186 2.030 -1.242; H -0.167 3.050 -1.702; H 1.176 3.690 -0.734; H -1.139 2.999 0.549; H 0.215 2.427 2.526; H 1.347 3.406 1.570; H 1.468 1.672 1.553"}}, {"species": "LaCp2", "name": "bis(cyclopentadienyl)lanthanum", "formula": "C10H10La", "spin": "doublet", "⟨S²⟩_in_ωB97M-V": 0.751, "starts_relaxed": {"by the learned potential": 32, "by DFT, until clearly higher": 2}, "in_PBE0-D3(BJ)": {"bonds_to_the_centre": [{"ligand": "Cp", "count": 1, "binds": "by 5 of its 5 possible donor atoms", "distances_Å": {"La–C": [2.745, 2.759, 2.76, 2.773, 2.783]}, "sum_of_those_bonds'_orders": 1.26, "ligand's_intrinsic_charge_e": -0.35}, {"ligand": "Cp", "count": 1, "binds": "by 5 of its 5 possible donor atoms", "distances_Å": {"La–C": [2.728, 2.752, 2.758, 2.793, 2.802]}, "sum_of_those_bonds'_orders": 1.25, "ligand's_intrinsic_charge_e": -0.35}], "angles_degrees": {"Cp–La–Cp": [129]}, "centre's_charge_e": {"intrinsic": 0.71, "Bader": 1.33}, "centre's_intrinsic_spin_population": 0.95, "dipole_moment_D": 2.79, "highest_filled_level_eV": -3.16, "orbital_gap_eV": 1.9, "zero_point_energy_kJ_per_mol": 436.6, "entropy_at_298_K_J_per_mol_K": 441, "strongest_harmonic_infrared_bands_[cm⁻¹,km/mol]": [[261, 32], [764, 126], [778, 149], [796, 33], [1033, 91]], "atoms_Å": "La 0.000 0.000 0.000; C 1.328 -2.401 0.289; C 1.629 -1.962 -1.016; C 0.455 -2.049 -1.793; C -0.576 -2.543 -0.972; C -0.040 -2.754 0.316; H 2.026 -2.481 1.109; H 2.596 -1.629 -1.365; H 0.362 -1.790 -2.837; H -1.592 -2.738 -1.283; H -0.574 -3.156 1.167; C 0.038 2.046 -1.839; C -0.129 2.722 -0.611; C 1.061 2.590 0.130; C 1.968 1.827 -0.629; C 1.338 1.495 -1.848; H -0.683 1.994 -2.641; H -1.011 3.268 -0.305; H 1.253 3.006 1.110; H 2.974 1.563 -0.339; H 1.782 0.935 -2.658"}}, {"species": "iPr", "name": "isopropyl radical", "formula": "C3H7", "smiles": "C[CH]C", "spin": "doublet", "⟨S²⟩_in_ωB97M-V": 0.754}], "notes_on_the_results": {"doubts": ["CCSD(T) is unsure for LaCp2, whose T1 diagnostic is 0.070."]}, "run_times": ["search over shapes, conformers and spins, with the learned potential OrbMol-v2, 3 runs (10 to 31 atoms): 12 to 323 s each on 4 vCPUs (AMD EPYC, Intel Xeon).", "PBE0-D3(BJ) relaxations and vibrations, in the DFT code, 2 runs (21 to 31 atoms): 525 to 605 s each on 16 vCPUs (AMD EPYC).", "single points in four functionals, with PBE0's charges and bond orders, in the DFT code, 2 runs (21 to 31 atoms): 350 to 377 s each on 16 vCPUs (AMD EPYC).", "PBE0-D3(BJ) relaxations and vibrations, in the DFT code (10 atoms): 15 s on 4 vCPUs (AMD EPYC).", "single points in four functionals, with PBE0's charges and bond orders, in the DFT code (10 atoms): 28 s on 4 vCPUs (AMD EPYC).", "PBE0 single points without and with spin–orbit coupling, in the DFT code (31 atoms): 34 s on 16 vCPUs (AMD EPYC).", "CCSD(T) in a triple-zeta basis, and MP2 in a quadruple-zeta one, in the DFT code (31 atoms): 106 s on one H200.", "PBE0 single points without and with spin–orbit coupling, in the DFT code (21 atoms): 123 s on 8 vCPUs (AMD EPYC).", "CCSD(T) in a triple-zeta basis, and MP2 in a quadruple-zeta one, in the DFT code (21 atoms): 235 s on one H100.", "PBE0 single points without and with spin–orbit coupling, in the DFT code (10 atoms): 13 s on 4 vCPUs (AMD EPYC).", "CCSD(T) in a triple-zeta basis, and MP2 in a quadruple-zeta one, in the DFT code (10 atoms): 24 s on 8 vCPUs (AMD EPYC).", "PBE0-D3(BJ) single points of the two unrelaxed fragments, in the DFT code (21 atoms): 57 s on 8 vCPUs (AMD EPYC)."]}